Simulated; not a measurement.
{"formula": "Ti2Si", "space_group": "Pnma", "property": "magnetic ground state among collinear orders", "method": {"name": "r²SCAN", "program": "dft", "known_error": "On metals with no moment on V to Ni or in an f shell in our tests, it told rightly whether a magnet has a net moment or is an antiferromagnet in 4 of 7, gave moments to 7 of 18 that have no magnetic order, and made weak magnets' moments several times too large. Its competing phases and elements may have used any of our builds. Put on one zero, their energies agreed within 0.13 meV per atom in nine of ten, but about one magnetic run in fifty ended in another state."}, "notes": ["The moments are spins alone, and a site's is that within a sphere whose radius is about 0.4 of its atom's shortest bond.", "A label such as Ti1 counts that element's sites, in the structure's order.", "r²SCAN can give a metal moments that are too large, or that the real one lacks, and can choose the wrong order."], "caution": "Some of these results are doubtful; see the notes after them.", "values": {"magnetic_order": "antiferromagnetic", "kind_of_order_is_decided_in_this_method": false, "net_moment_μB_per_formula_unit": 0.0, "site_moments_μB": {"Ti1": [0.35, -0.35, 0.21, -0.21], "Ti2": [0.59, -0.59]}, "list_of_orders": [{"order": "parallel spins (0.6 μB on only half of the Ti)", "energy_meV_per_magnetic_atom": 0}, {"order": "the ground state's order (spins opposed in none of the Ti2–Ti2 pairs at 2.69 Å, half of the Ti1–Ti2 pairs at 3.01 Å and half of the Ti2–Ti2 pairs at 6.17 Å)", "energy_meV_per_magnetic_atom": 2.2}, {"order": "spins opposed in 1/4 of the Ti2–Ti2 pairs at 2.69 Å, half of the Ti1–Ti2 pairs at 3.01 Å and half of the Ti2–Ti2 pairs at 6.17 Å (0.2 to 0.6 μB on only 3/4 of the Ti)", "energy_meV_per_magnetic_atom": 7.1}, {"order": "spins opposed in all of the Ti2–Ti2 pairs at 2.69 Å, all of the Ti1–Ti2 pairs at 3.01 Å and all of the Ti2–Ti2 pairs at 6.17 Å (0.3 μB on Ti)", "energy_meV_per_magnetic_atom": 32}]}, "structure": {"cell": {"a": 6.67, "b": 3.505, "c": 8.131}, "sites": [["Ti", "4c", 0.0495, 0.25, 0.1673], ["Ti", "4c", 0.1297, 0.25, 0.5667], ["Si", "4c", 0.2424, 0.25, 0.8647]], "relaxed_in": "r²SCAN", "starting_structure": "a calculated one from the Alexandria database"}, "ground_state": {"method": "r²SCAN", "program": "dft", "energy_above_hull_meV_per_atom": 55}, "notes_on_the_results": {"notes": ["By their coarse meshes of k-points, the list's energies can be several meV off.", "The crystal lies 55 meV per atom above another structure of this formula, one built by analogy with a form of Hf₂Si, in space group I4/mcm.", "The magnetic order is undecided, since the lowest states are too close to rank with confidence. One of them has a net moment of 0.9 μB per formula unit, and the values are for another. Spins are parallel out to 2.88 Å, and opposed in all of the Ti1–Ti2 pairs at 3.03 Å and in all at 3.29 Å. That leaves out the Ti atoms with smaller moments.", "This is the lowest state found from 15 collinear starts. The list's distances and energies, per magnetic atom, are from rougher runs with fewer k-points, on the structure relaxed from parallel spins. With the two compared states relaxed and with the full k-points, this state lies 0.7 meV per magnetic atom below parallel spins. The list leaves out further states, from +8.3 up. The atoms that count as magnetic here are 3/4 of the Ti.", "In its magnetic order, a distortion strains the crystal by up to 0.4% and shifts atoms by up to 0.01 Å, which is averaged out in the structure that is given."]}}